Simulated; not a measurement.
{"material": "amorphous Al₀.₆Y₀.₄O₁.₅ on GaN", "family": "amorphous insulators on GaN and silicon carbide", "design": {"channel": "GaN", "host": "Al", "guest": "Y", "share": 0.4, "nitrogen": 0}, "what": "one periodic stack of amorphous Al₀.₆Y₀.₄O₁.₅ and GaN(0001), with two interfaces", "formula": "Al29Ga120Y19H18N120O81", "method": "Quenched from the melt with the learned potential PET-MAD, and partly relaxed in r²SCAN with the channel's inner planes held. The barriers use this stack's line-up, HSE06 edges for the channel, and dielectric-dependent PBE0 edges for the vibrating glass. The channel is two mirrored halves, whose backs are capped with hydrogen and face each other across a gap.", "check_against_measurements": {"summary": "Barriers for holes were compared with 18 photoemission values from three groups, mostly of simple oxides on GaN. A change of insulator within one group's values was 0.63 eV off, against 1.03 eV for predicting no change, but among the metal oxides alone it was hardly better than predicting no change. Barriers for electrons failed the same check (1.6 eV off, no better than no change), and oxynitrides, the interface's own dipole and the other properties are unchecked.", "properties": {"barrier for holes": {"bar": "missed, with an error in a change of 0.63 eV, where 0.5 was allowed and predicting no change gives 1.03", "least_change_taken_as_resolved": "0.65 eV"}}, "failed": {"barrier for electrons": "an error in a change of 1.63 eV, against a bar of 0.50 and 1.60 for predicting no change"}}, "known_limit": "Against 12 measured cases on GaN and SiC, ten of this method's conduction edges were within about 0.8 eV, as often high as low. MgO's was about 3 eV too low, and that of an oxide of Al and Ti 1.5 eV too high. So a change in the barrier for electrons between insulators was no better than predicting none.", "caveats": ["By our own rule, a cell is partly crystallised if its cations' strongest Bragg peak is over half a perfect crystal's. Glassy ones have 0.15 to 0.4 of it, and some lie between.", "The hybrid's gaps of these glasses can miss those of real films by about 2 eV either way. Silica's is 9.9 eV against a measured 8.9 (Afanas'ev and Stesmans, 2000), and MgO's barriers on GaN are 2.3 eV for holes and 0.1 for electrons, against a measured 1.2 and 2.8 (Supardan and colleagues, 2019)."], "against_photoemission": "This very pair wasn't compared. In the check's Al₂O₃ on GaN, the insulator's conduction edge over the channel's valence edge is 0.13 eV above the median of 3 series of measurements (whose values span 0.8 eV), and the barrier for holes is within 0.1 eV of the median of 2 series of measurements (whose values span 0.8 eV). In the check's Al₀.₆₄Ti₀.₃₆O₁.₆₈ on GaN, the insulator's conduction edge over the channel's valence edge is 1.55 eV above one group's measured value, and the barrier for holes is 0.66 eV above one group's measured value. This design may miss by another amount.", "quench_ps": 13.8, "partly_crystallised": false, "strongest_bragg_peak_of_the_cations": 0.189, "barriers_ev": {"electrons": 1.577, "holes": 1.903}, "r2scan_gap_at_one_k_point_ev": 2.129, "largest_force_left_ev_angstrom": 0.045, "structure_from_learned_potential": {"lattice_angstrom": [[9.567, 5.524, 0.0], [-9.567, 5.524, 0.0], [0.0, 0.0, 46.377]], "sites_fractional": [["Ga", 0.0067, 0.5082, 0.6036], ["Ga", 0.1713, 0.8413, 0.6037], ["Ga", 0.0056, 0.0062, 0.6065], ["Ga", 0.1755, 0.3442, 0.6089], ["Ga", 0.3389, 0.6753, 0.6007], ["Ga", 0.3407, 0.1751, 0.6049], ["Ga", 0.5057, 0.5082, 0.6044], ["Ga", 0.6755, 0.8387, 0.6052], ["Ga", 0.5007, 0.0043, 0.6063], ["Ga", 0.6722, 0.3389, 0.6053], ["Ga", 0.8391, 0.6692, 0.6055], ["Ga", 0.8408, 0.1766, 0.607], ["N", 0.1698, 0.6743, 0.5892], ["N", 0.3381, 0.0079, 0.5908], ["N", 0.1709, 0.1743, 0.5931], ["N", 0.3374, 0.5042, 0.5909], ["N", 0.5104, 0.842, 0.5909], ["N", 0.5063, 0.3408, 0.5909], ["N", 0.6724, 0.6723, 0.5911], ["N", 0.8405, 0.0091, 0.5922], ["N", 0.6718, 0.1717, 0.5923], ["N", 0.8375, 0.5035, 0.5908], ["N", 0.0037, 0.8405, 0.5911], ["N", 0.0076, 0.3397, 0.5924], ["Ga", 0.1663, 0.6676, 0.548], ["Ga", 0.3343, 0.0011, 0.549], ["Ga", 0.1669, 0.1678, 0.5501], ["Ga", 0.3331, 0.499, 0.549], ["Ga", 0.5025, 0.8356, 0.5489], ["Ga", 0.501, 0.3341, 0.5491], ["Ga", 0.6674, 0.6674, 0.5491], ["Ga", 0.8346, 0.0016, 0.5497], ["Ga", 0.6676, 0.1672, 0.5499], ["Ga", 0.8335, 0.5004, 0.549], ["Ga", 0.0003, 0.8345, 0.5492], ["Ga", 0.0013, 0.3336, 0.5499], ["N", 0.0, 0.5, 0.5352], ["N", 0.1667, 0.8333, 0.5352], ["N", 0.0, 0.0, 0.5352], ["N", 0.1667, 0.3333, 0.5352], ["N", 0.3333, 0.6667, 0.5352], ["N", 0.3333, 0.1667, 0.5352], ["N", 0.5, 0.5, 0.5352], ["N", 0.6667, 0.8333, 0.5352], ["N", 0.5, 0.0, 0.5352], ["N", 0.6667, 0.3333, 0.5352], ["N", 0.8333, 0.6667, 0.5352], ["N", 0.8333, 0.1667, 0.5352], ["Ga", 0.0, 0.5, 0.493], ["Ga", 0.1667, 0.8333, 0.493], ["Ga", 0.0, 0.0, 0.493], ["Ga", 0.1667, 0.3333, 0.493], ["Ga", 0.3333, 0.6667, 0.493], ["Ga", 0.3333, 0.1667, 0.493], ["Ga", 0.5, 0.5, 0.493], ["Ga", 0.6667, 0.8333, 0.493], ["Ga", 0.5, 0.0, 0.493], ["Ga", 0.6667, 0.3333, 0.493], ["Ga", 0.8333, 0.6667, 0.493], ["Ga", 0.8333, 0.1667, 0.493], ["N", 0.1667, 0.6667, 0.4792], ["N", 0.3333, 1.0, 0.4792], ["N", 0.1667, 0.1667, 0.4792], ["N", 0.3333, 0.5, 0.4792], ["N", 0.5, 0.8333, 0.4792], ["N", 0.5, 0.3333, 0.4792], ["N", 0.6667, 0.6667, 0.4792], ["N", 0.8333, 1.0, 0.4792], ["N", 0.6667, 0.1667, 0.4792], ["N", 0.8333, 0.5, 0.4792], ["N", 0.0, 0.8333, 0.4792], ["N", 1.0, 0.3333, 0.4792], ["Ga", 0.1667, 0.6667, 0.437], ["Ga", 0.3333, 1.0, 0.437], ["Ga", 0.1667, 0.1667, 0.437], ["Ga", 0.3333, 0.5, 0.437], ["Ga", 0.5, 0.8333, 0.437], ["Ga", 0.5, 0.3333, 0.437], ["Ga", 0.6667, 0.6667, 0.437], ["Ga", 0.8333, 1.0, 0.437], ["Ga", 0.6667, 0.1667, 0.437], ["Ga", 0.8333, 0.5, 0.437], ["Ga", 0.0, 0.8333, 0.437], ["Ga", 1.0, 0.3333, 0.437], ["N", 0.0, 0.5, 0.4232], ["N", 0.1667, 0.8333, 0.4232], ["N", 0.0, 0.0, 0.4232], ["N", 0.1667, 0.3333, 0.4232], ["N", 0.3333, 0.6667, 0.4232], ["N", 0.3333, 0.1667, 0.4232], ["N", 0.5, 0.5, 0.4232], ["N", 0.6667, 0.8333, 0.4232], ["N", 0.5, 0.0, 0.4232], ["N", 0.6667, 0.3333, 0.4232], ["N", 0.8333, 0.6667, 0.4232], ["N", 0.8333, 0.1667, 0.4232], ["Ga", 0.0, 0.5, 0.381], ["Ga", 0.1667, 0.8333, 0.381], ["Ga", 0.0, 0.0, 0.381], ["Ga", 0.1667, 0.3333, 0.381], ["Ga", 0.3333, 0.6667, 0.381], ["Ga", 0.3333, 0.1667, 0.381], ["Ga", 0.5, 0.5, 0.381], ["Ga", 0.6667, 0.8333, 0.381], ["Ga", 0.5, 0.0, 0.381], ["Ga", 0.6667, 0.3333, 0.381], ["Ga", 0.8333, 0.6667, 0.381], ["Ga", 0.8333, 0.1667, 0.381], ["N", 0.1667, 0.6667, 0.3672], ["N", 0.3333, 1.0, 0.3672], ["N", 0.1667, 0.1667, 0.3672], ["N", 0.3333, 0.5, 0.3672], ["N", 0.5, 0.8333, 0.3672], ["N", 0.5, 0.3333, 0.3672], ["N", 0.6667, 0.6667, 0.3672], ["N", 0.8333, 1.0, 0.3672], ["N", 0.6667, 0.1667, 0.3672], ["N", 0.8333, 0.5, 0.3672], ["N", 0.0, 0.8333, 0.3672], ["N", 1.0, 0.3333, 0.3672], ["H", 0.3333, 1.0, 0.3452], ["H", 0.1667, 0.1667, 0.3452], ["H", 0.3333, 0.5, 0.3452], ["H", 0.5, 0.8333, 0.3452], ["H", 0.6667, 0.6667, 0.3452], ["H", 0.6667, 0.1667, 0.3452], ["H", 0.8333, 0.5, 0.3452], ["H", 0.0, 0.8333, 0.3452], ["H", 1.0, 0.3333, 0.3452], ["Ga", 0.0003, 0.4974, 1.0], ["Ga", 0.1643, 0.8332, 0.0004], ["Ga", 0.9968, 0.0004, 0.0006], ["Ga", 0.1645, 0.3277, 0.0001], ["Ga", 0.3255, 0.6553, 0.9997], ["Ga", 0.3322, 0.1642, 0.003], ["Ga", 0.4966, 0.4926, 0.0023], ["Ga", 0.6669, 0.8287, 0.9998], ["Ga", 0.4996, 0.9986, 0.9983], ["Ga", 0.6659, 0.3291, 0.0009], ["Ga", 0.8315, 0.6606, 0.0009], ["Ga", 0.8312, 0.1613, 0.9995], ["N", 0.1643, 0.6666, 0.014], ["N", 0.3345, 0.9966, 0.0141], ["N", 0.1649, 0.1639, 0.0153], ["N", 0.3303, 0.4937, 0.0144], ["N", 0.4964, 0.8283, 0.0114], ["N", 0.5009, 0.3287, 0.015], ["N", 0.6651, 0.662, 0.0143], ["N", 0.8296, 0.9948, 0.0144], ["N", 0.6649, 0.1619, 0.0133], ["N", 0.8317, 0.4954, 0.0143], ["N", 0.9958, 0.8307, 0.0132], ["N", 0.9978, 0.3295, 0.0136], ["Ga", 0.1663, 0.6668, 0.0559], ["Ga", 0.334, 0.9992, 0.0561], ["Ga", 0.1661, 0.1667, 0.0566], ["Ga", 0.3325, 0.4991, 0.0563], ["Ga", 0.4995, 0.8329, 0.055], ["Ga", 0.5006, 0.3329, 0.0568], ["Ga", 0.6669, 0.6666, 0.0562], ["Ga", 0.833, 0.9995, 0.0561], ["Ga", 0.6666, 0.1657, 0.0557], ["Ga", 0.8334, 0.4994, 0.0562], ["Ga", 0.9996, 0.8333, 0.0559], ["Ga", 0.9997, 0.3327, 0.0557], ["N", 0.0, 0.5, 0.0698], ["N", 0.1667, 0.8333, 0.0698], ["N", 0.0, 0.0, 0.0698], ["N", 0.1667, 0.3333, 0.0698], ["N", 0.3333, 0.6667, 0.0698], ["N", 0.3333, 0.1667, 0.0698], ["N", 0.5, 0.5, 0.0698], ["N", 0.6667, 0.8333, 0.0698], ["N", 0.5, 0.0, 0.0698], ["N", 0.6667, 0.3333, 0.0698], ["N", 0.8333, 0.6667, 0.0698], ["N", 0.8333, 0.1667, 0.0698], ["Ga", 0.0, 0.5, 0.112], ["Ga", 0.1667, 0.8333, 0.112], ["Ga", 0.0, 0.0, 0.112], ["Ga", 0.1667, 0.3333, 0.112], ["Ga", 0.3333, 0.6667, 0.112], ["Ga", 0.3333, 0.1667, 0.112], ["Ga", 0.5, 0.5, 0.112], ["Ga", 0.6667, 0.8333, 0.112], ["Ga", 0.5, 0.0, 0.112], ["Ga", 0.6667, 0.3333, 0.112], ["Ga", 0.8333, 0.6667, 0.112], ["Ga", 0.8333, 0.1667, 0.112], ["N", 0.1667, 0.6667, 0.1258], ["N", 0.3333, 1.0, 0.1258], ["N", 0.1667, 0.1667, 0.1258], ["N", 0.3333, 0.5, 0.1258], ["N", 0.5, 0.8333, 0.1258], ["N", 0.5, 0.3333, 0.1258], ["N", 0.6667, 0.6667, 0.1258], ["N", 0.8333, 1.0, 0.1258], ["N", 0.6667, 0.1667, 0.1258], ["N", 0.8333, 0.5, 0.1258], ["N", 0.0, 0.8333, 0.1258], ["N", 1.0, 0.3333, 0.1258], ["Ga", 0.1667, 0.6667, 0.168], ["Ga", 0.3333, 1.0, 0.168], ["Ga", 0.1667, 0.1667, 0.168], ["Ga", 0.3333, 0.5, 0.168], ["Ga", 0.5, 0.8333, 0.168], ["Ga", 0.5, 0.3333, 0.168], ["Ga", 0.6667, 0.6667, 0.168], ["Ga", 0.8333, 1.0, 0.168], ["Ga", 0.6667, 0.1667, 0.168], ["Ga", 0.8333, 0.5, 0.168], ["Ga", 0.0, 0.8333, 0.168], ["Ga", 1.0, 0.3333, 0.168], ["N", 0.0, 0.5, 0.1818], ["N", 0.1667, 0.8333, 0.1818], ["N", 0.0, 0.0, 0.1818], ["N", 0.1667, 0.3333, 0.1818], ["N", 0.3333, 0.6667, 0.1818], ["N", 0.3333, 0.1667, 0.1818], ["N", 0.5, 0.5, 0.1818], ["N", 0.6667, 0.8333, 0.1818], ["N", 0.5, 0.0, 0.1818], ["N", 0.6667, 0.3333, 0.1818], ["N", 0.8333, 0.6667, 0.1818], ["N", 0.8333, 0.1667, 0.1818], ["Ga", 0.0, 0.5, 0.224], ["Ga", 0.1667, 0.8333, 0.224], ["Ga", 0.0, 0.0, 0.224], ["Ga", 0.1667, 0.3333, 0.224], ["Ga", 0.3333, 0.6667, 0.224], ["Ga", 0.3333, 0.1667, 0.224], ["Ga", 0.5, 0.5, 0.224], ["Ga", 0.6667, 0.8333, 0.224], ["Ga", 0.5, 0.0, 0.224], ["Ga", 0.6667, 0.3333, 0.224], ["Ga", 0.8333, 0.6667, 0.224], ["Ga", 0.8333, 0.1667, 0.224], ["N", 0.1667, 0.6667, 0.2378], ["N", 0.3333, 1.0, 0.2378], ["N", 0.1667, 0.1667, 0.2378], ["N", 0.3333, 0.5, 0.2378], ["N", 0.5, 0.8333, 0.2378], ["N", 0.5, 0.3333, 0.2378], ["N", 0.6667, 0.6667, 0.2378], ["N", 0.8333, 1.0, 0.2378], ["N", 0.6667, 0.1667, 0.2378], ["N", 0.8333, 0.5, 0.2378], ["N", 0.0, 0.8333, 0.2378], ["N", 1.0, 0.3333, 0.2378], ["H", 0.3333, 1.0, 0.2598], ["H", 0.1667, 0.1667, 0.2598], ["H", 0.3333, 0.5, 0.2598], ["H", 0.5, 0.8333, 0.2598], ["H", 0.6667, 0.6667, 0.2598], ["H", 0.6667, 0.1667, 0.2598], ["H", 0.8333, 0.5, 0.2598], ["H", 0.0, 0.8333, 0.2598], ["H", 1.0, 0.3333, 0.2598], ["Al", 0.7183, 0.1888, 0.8243], ["O", 0.838, 0.5706, 0.7917], ["O", 0.6618, 0.6069, 0.7443], ["Al", 0.1699, 0.6848, 0.8785], ["O", 0.0769, 0.4412, 0.774], ["O", 0.141, 0.129, 0.7067], ["O", 0.6797, 0.0823, 0.8575], ["O", 0.4993, 0.0002, 0.6452], ["O", 0.8719, 0.7466, 0.891], ["Y", 0.3707, 0.5679, 0.6704], ["O", 0.4836, 0.6101, 0.8675], ["O", 0.9928, 0.3541, 0.7008], ["Y", 0.1355, 0.0796, 0.7525], ["Al", 0.7042, 0.944, 0.8446], ["Y", 0.2926, 0.0657, 0.8213], ["Al", 0.2649, 0.8468, 0.7754], ["O", 0.0152, 0.3283, 0.9195], ["O", 0.3928, 0.063, 0.7001], ["O", 0.2926, 0.5059, 0.8162], ["Al", 0.856, 0.5884, 0.8793], ["Al", 0.5045, 0.1132, 0.7695], ["Y", 0.449, 0.4198, 0.7362], ["Y", 0.2095, 0.0193, 0.6731], ["O", 0.8282, 0.4721, 0.9086], ["O", 0.7003, 0.308, 0.8552], ["O", 0.5074, 0.0132, 0.9567], ["Y", 0.0293, 0.2061, 0.6778], ["O", 0.6932, 0.2276, 0.7011], ["O", 0.1806, 0.8381, 0.6435], ["O", 0.6781, 0.3274, 0.9595], ["O", 0.1195, 0.7539, 0.7984], ["O", 0.3097, 0.4647, 0.9164], ["O", 0.0218, 0.535, 0.6433], ["Al", 0.5821, 0.1763, 0.9375], ["O", 0.9963, 0.5753, 0.8629], ["O", 0.1895, 0.36, 0.6491], ["O", 0.9883, 0.819, 0.7504], ["Y", 0.3795, 0.3224, 0.9302], ["O", 0.5961, 0.2129, 0.8015], ["Al", 0.5334, 0.2182, 0.709], ["O", 0.3107, 0.0299, 0.7683], ["O", 0.5094, 0.4875, 0.9627], ["O", 0.0032, 0.9948, 0.6483], ["O", 0.6783, 0.8025, 0.9603], ["O", 0.9108, 0.0659, 0.912], ["O", 0.5667, 0.0315, 0.7447], ["O", 0.2605, 0.7374, 0.7486], ["Al", 0.9656, 0.7698, 0.7876], ["O", 0.7933, 0.0436, 0.7105], ["Y", 0.6258, 0.4159, 0.8231], ["Al", 0.9401, 0.2685, 0.7816], ["O", 0.1391, 0.8403, 0.7015], ["Al", 0.9892, 0.1786, 0.9423], ["O", 0.3226, 0.6809, 0.6395], ["Y", 0.9675, 0.9657, 0.8798], ["O", 0.9024, 0.3119, 0.8177], ["O", 0.8892, 0.0092, 0.8389], ["O", 0.3269, 0.4925, 0.7155], ["Y", 0.3047, 0.7993, 0.9357], ["O", 0.5995, 0.7948, 0.7665], ["O", 0.9023, 0.5643, 0.7146], ["O", 0.2206, 0.65, 0.6892], ["Y", 0.6914, 0.9577, 0.9252], ["Y", 0.1482, 0.5155, 0.7288], ["O", 0.3629, 0.1986, 0.6448], ["O", 0.3885, 0.2908, 0.8242], ["Al", 0.3524, 0.3976, 0.8015], ["O", 0.3231, 0.1633, 0.9633], ["O", 0.1738, 0.6033, 0.9103], ["Y", 0.7801, 0.4547, 0.752], ["Al", 0.5129, 0.3545, 0.6564], ["Y", 0.0926, 0.5463, 0.8151], ["Al", 0.2752, 0.0226, 0.8852], ["Al", 0.1771, 0.6845, 0.6547], ["O", 0.9721, 0.126, 0.7773], ["O", 0.802, 0.6216, 0.96], ["O", 0.8182, 0.2684, 0.7566], ["O", 0.4763, 0.789, 0.9142], ["O", 0.5502, 0.2732, 0.7465], ["O", 0.1518, 0.319, 0.9601], ["Y", 0.6603, 0.0018, 0.6669], ["Al", 0.8345, 0.4861, 0.9463], ["O", 0.5012, 0.5005, 0.6449], ["O", 0.6844, 0.1586, 0.9094], ["O", 0.8168, 0.8023, 0.7956], ["O", 0.9854, 0.4996, 0.9608], ["O", 0.172, 0.8697, 0.9607], ["Y", 0.8856, 0.3256, 0.8867], ["Al", 0.1676, 0.4735, 0.9358], ["O", 0.7111, 0.8507, 0.6458], ["O", 0.5349, 0.5229, 0.7952], ["O", 0.5244, 0.8001, 0.6952], ["O", 0.8494, 0.1878, 0.6479], ["Al", 0.5808, 0.1597, 0.8773], ["O", 0.0243, 0.0335, 0.9611], ["Al", 0.7364, 0.1444, 0.7292], ["O", 0.1592, 0.0108, 0.8577], ["Al", 0.852, 0.826, 0.6585], ["O", 0.7142, 0.8586, 0.8773], ["O", 0.8569, 0.805, 0.6966], ["O", 0.7164, 0.0411, 0.8053], ["Al", 0.6575, 0.6796, 0.7789], ["O", 0.8285, 0.1291, 0.9607], ["O", 0.6679, 0.3566, 0.6455], ["Al", 0.4429, 0.6235, 0.9037], ["Y", 0.8595, 0.4123, 0.6746], ["Y", 0.3558, 0.8559, 0.7103], ["O", 0.516, 0.3574, 0.6948], ["O", 0.2784, 0.6198, 0.9615], ["Al", 0.1673, 0.019, 0.9487], ["O", 0.1951, 0.0766, 0.9127], ["O", 0.229, 0.8502, 0.8949], ["O", 0.601, 0.6151, 0.9133], ["O", 0.4822, 0.2003, 0.9099], ["Al", 0.9246, 0.99, 0.8032], ["Al", 0.5663, 0.8929, 0.792], ["Al", 0.6565, 0.6402, 0.9492], ["O", 0.4171, 0.0712, 0.8608], ["Al", 0.678, 0.6824, 0.8783], ["O", 0.5538, 0.7991, 0.8253], ["Al", 0.9698, 0.7517, 0.7146], ["Al", 0.4033, 0.6484, 0.8391], ["O", 0.8471, 0.6807, 0.6443], ["Y", 0.69, 0.8179, 0.7218], ["O", 0.7084, 0.5618, 0.8585], ["O", 0.2883, 0.3012, 0.769], ["O", 0.0738, 0.97, 0.7988], ["O", 0.2651, 0.6768, 0.8493], ["O", 0.4263, 0.925, 0.7941]]}, "structure_after_r2scan": {"lattice_angstrom": [[9.567, 5.524, 0.0], [-9.567, 5.524, 0.0], [0.0, 0.0, 46.377]], "sites_fractional": [["Ga", 0.0042, 0.5059, 0.6035], ["Ga", 0.1701, 0.8391, 0.6036], ["Ga", 0.0037, 0.0038, 0.6062], ["Ga", 0.173, 0.3413, 0.6084], ["Ga", 0.337, 0.6733, 0.601], ["Ga", 0.3384, 0.1725, 0.6048], ["Ga", 0.5042, 0.5062, 0.6044], ["Ga", 0.6737, 0.837, 0.605], ["Ga", 0.5004, 0.0033, 0.6055], ["Ga", 0.6703, 0.3372, 0.6051], ["Ga", 0.8377, 0.6677, 0.6051], ["Ga", 0.8387, 0.1741, 0.6069], ["N", 0.1682, 0.6722, 0.5892], ["N", 0.3366, 0.006, 0.5907], ["N", 0.1691, 0.1722, 0.5929], ["N", 0.336, 0.5026, 0.5911], ["N", 0.5085, 0.8395, 0.5908], ["N", 0.5045, 0.3389, 0.5909], ["N", 0.6707, 0.6705, 0.591], ["N", 0.8391, 0.0073, 0.5921], ["N", 0.6714, 0.1712, 0.5919], ["N", 0.8358, 0.5018, 0.5907], ["N", 0.0029, 0.839, 0.591], ["N", 0.0057, 0.3379, 0.5923], ["Ga", 0.1661, 0.6673, 0.548], ["Ga", 0.334, 0.0009, 0.5489], ["Ga", 0.1666, 0.1675, 0.55], ["Ga", 0.333, 0.4989, 0.5491], ["Ga", 0.5022, 0.8351, 0.5489], ["Ga", 0.5008, 0.334, 0.549], ["Ga", 0.6671, 0.6672, 0.5491], ["Ga", 0.8345, 0.0015, 0.5497], ["Ga", 0.6677, 0.1674, 0.5497], ["Ga", 0.8332, 0.5002, 0.549], ["Ga", 0.0002, 0.8343, 0.5492], ["Ga", 0.001, 0.3333, 0.5498], ["N", 0.0, 0.5, 0.5352], ["N", 0.1667, 0.8333, 0.5352], ["N", 0.0, 0.0, 0.5352], ["N", 0.1667, 0.3333, 0.5352], ["N", 0.3333, 0.6667, 0.5352], ["N", 0.3333, 0.1667, 0.5352], ["N", 0.5, 0.5, 0.5352], ["N", 0.6667, 0.8333, 0.5352], ["N", 0.5, 0.0, 0.5352], ["N", 0.6667, 0.3333, 0.5352], ["N", 0.8333, 0.6667, 0.5352], ["N", 0.8333, 0.1667, 0.5352], ["Ga", 0.0, 0.5, 0.493], ["Ga", 0.1667, 0.8333, 0.493], ["Ga", 0.0, 0.0, 0.493], ["Ga", 0.1667, 0.3333, 0.493], ["Ga", 0.3333, 0.6667, 0.493], ["Ga", 0.3333, 0.1667, 0.493], ["Ga", 0.5, 0.5, 0.493], ["Ga", 0.6667, 0.8333, 0.493], ["Ga", 0.5, 0.0, 0.493], ["Ga", 0.6667, 0.3333, 0.493], ["Ga", 0.8333, 0.6667, 0.493], ["Ga", 0.8333, 0.1667, 0.493], ["N", 0.1667, 0.6667, 0.4792], ["N", 0.3333, 1.0, 0.4792], ["N", 0.1667, 0.1667, 0.4792], ["N", 0.3333, 0.5, 0.4792], ["N", 0.5, 0.8333, 0.4792], ["N", 0.5, 0.3333, 0.4792], ["N", 0.6667, 0.6667, 0.4792], ["N", 0.8333, 1.0, 0.4792], ["N", 0.6667, 0.1667, 0.4792], ["N", 0.8333, 0.5, 0.4792], ["N", 0.0, 0.8333, 0.4792], ["N", 1.0, 0.3333, 0.4792], ["Ga", 0.1667, 0.6667, 0.437], ["Ga", 0.3333, 1.0, 0.437], ["Ga", 0.1667, 0.1667, 0.437], ["Ga", 0.3333, 0.5, 0.437], ["Ga", 0.5, 0.8333, 0.437], ["Ga", 0.5, 0.3333, 0.437], ["Ga", 0.6667, 0.6667, 0.437], ["Ga", 0.8333, 1.0, 0.437], ["Ga", 0.6667, 0.1667, 0.437], ["Ga", 0.8333, 0.5, 0.437], ["Ga", 0.0, 0.8333, 0.437], ["Ga", 1.0, 0.3333, 0.437], ["N", 0.0, 0.5, 0.4232], ["N", 0.1667, 0.8333, 0.4232], ["N", 0.0, 0.0, 0.4232], ["N", 0.1667, 0.3333, 0.4232], ["N", 0.3333, 0.6667, 0.4232], ["N", 0.3333, 0.1667, 0.4232], ["N", 0.5, 0.5, 0.4232], ["N", 0.6667, 0.8333, 0.4232], ["N", 0.5, 0.0, 0.4232], ["N", 0.6667, 0.3333, 0.4232], ["N", 0.8333, 0.6667, 0.4232], ["N", 0.8333, 0.1667, 0.4232], ["Ga", 0.0, 0.5, 0.381], ["Ga", 0.1667, 0.8333, 0.381], ["Ga", 0.0, 0.0, 0.381], ["Ga", 0.1667, 0.3333, 0.381], ["Ga", 0.3333, 0.6667, 0.381], ["Ga", 0.3333, 0.1667, 0.381], ["Ga", 0.5, 0.5, 0.381], ["Ga", 0.6667, 0.8333, 0.381], ["Ga", 0.5, 0.0, 0.381], ["Ga", 0.6667, 0.3333, 0.381], ["Ga", 0.8333, 0.6667, 0.381], ["Ga", 0.8333, 0.1667, 0.381], ["N", 0.1667, 0.6667, 0.3672], ["N", 0.3333, 1.0, 0.3672], ["N", 0.1667, 0.1667, 0.3672], ["N", 0.3333, 0.5, 0.3672], ["N", 0.5, 0.8333, 0.3672], ["N", 0.5, 0.3333, 0.3672], ["N", 0.6667, 0.6667, 0.3672], ["N", 0.8333, 1.0, 0.3672], ["N", 0.6667, 0.1667, 0.3672], ["N", 0.8333, 0.5, 0.3672], ["N", 0.0, 0.8333, 0.3672], ["N", 1.0, 0.3333, 0.3672], ["H", 0.3333, 1.0, 0.3452], ["H", 0.1667, 0.1667, 0.3452], ["H", 0.3333, 0.5, 0.3452], ["H", 0.5, 0.8333, 0.3452], ["H", 0.6667, 0.6667, 0.3452], ["H", 0.6667, 0.1667, 0.3452], ["H", 0.8333, 0.5, 0.3452], ["H", 0.0, 0.8333, 0.3452], ["H", 1.0, 0.3333, 0.3452], ["Ga", 0.9986, 0.4971, 0.9996], ["Ga", 0.163, 0.8332, 0.0001], ["Ga", 0.9958, 0.0001, 0.0003], ["Ga", 0.1611, 0.3267, 1.0], ["Ga", 0.3234, 0.6537, 0.9991], ["Ga", 0.3307, 0.1643, 0.0024], ["Ga", 0.4949, 0.4915, 0.002], ["Ga", 0.6653, 0.828, 0.9995], ["Ga", 0.4978, 0.9982, 0.9978], ["Ga", 0.6648, 0.3282, 0.0011], ["Ga", 0.8294, 0.6602, 0.0006], ["Ga", 0.8291, 0.1603, 0.9992], ["N", 0.1631, 0.6664, 0.0137], ["N", 0.3332, 0.9968, 0.0139], ["N", 0.1635, 0.1637, 0.0151], ["N", 0.3286, 0.4928, 0.0141], ["N", 0.4947, 0.8277, 0.0111], ["N", 0.4996, 0.328, 0.0148], ["N", 0.6635, 0.6614, 0.0142], ["N", 0.8286, 0.9941, 0.0142], ["N", 0.6631, 0.1607, 0.0133], ["N", 0.8305, 0.4956, 0.0142], ["N", 0.9944, 0.8302, 0.013], ["N", 0.9952, 0.3291, 0.0137], ["Ga", 0.1661, 0.6667, 0.0557], ["Ga", 0.3339, 0.9993, 0.0559], ["Ga", 0.166, 0.1668, 0.0565], ["Ga", 0.3322, 0.499, 0.0561], ["Ga", 0.4991, 0.8328, 0.0548], ["Ga", 0.5003, 0.3327, 0.0566], ["Ga", 0.6667, 0.6666, 0.0561], ["Ga", 0.8329, 0.9994, 0.0559], ["Ga", 0.6663, 0.1654, 0.0557], ["Ga", 0.8334, 0.4996, 0.0561], ["Ga", 0.9993, 0.8332, 0.0557], ["Ga", 0.9992, 0.3327, 0.0556], ["N", 0.0, 0.5, 0.0698], ["N", 0.1667, 0.8333, 0.0698], ["N", 0.0, 0.0, 0.0698], ["N", 0.1667, 0.3333, 0.0698], ["N", 0.3333, 0.6667, 0.0698], ["N", 0.3333, 0.1667, 0.0698], ["N", 0.5, 0.5, 0.0698], ["N", 0.6667, 0.8333, 0.0698], ["N", 0.5, 0.0, 0.0698], ["N", 0.6667, 0.3333, 0.0698], ["N", 0.8333, 0.6667, 0.0698], ["N", 0.8333, 0.1667, 0.0698], ["Ga", 0.0, 0.5, 0.112], ["Ga", 0.1667, 0.8333, 0.112], ["Ga", 0.0, 0.0, 0.112], ["Ga", 0.1667, 0.3333, 0.112], ["Ga", 0.3333, 0.6667, 0.112], ["Ga", 0.3333, 0.1667, 0.112], ["Ga", 0.5, 0.5, 0.112], ["Ga", 0.6667, 0.8333, 0.112], ["Ga", 0.5, 0.0, 0.112], ["Ga", 0.6667, 0.3333, 0.112], ["Ga", 0.8333, 0.6667, 0.112], ["Ga", 0.8333, 0.1667, 0.112], ["N", 0.1667, 0.6667, 0.1258], ["N", 0.3333, 1.0, 0.1258], ["N", 0.1667, 0.1667, 0.1258], ["N", 0.3333, 0.5, 0.1258], ["N", 0.5, 0.8333, 0.1258], ["N", 0.5, 0.3333, 0.1258], ["N", 0.6667, 0.6667, 0.1258], ["N", 0.8333, 1.0, 0.1258], ["N", 0.6667, 0.1667, 0.1258], ["N", 0.8333, 0.5, 0.1258], ["N", 0.0, 0.8333, 0.1258], ["N", 1.0, 0.3333, 0.1258], ["Ga", 0.1667, 0.6667, 0.168], ["Ga", 0.3333, 1.0, 0.168], ["Ga", 0.1667, 0.1667, 0.168], ["Ga", 0.3333, 0.5, 0.168], ["Ga", 0.5, 0.8333, 0.168], ["Ga", 0.5, 0.3333, 0.168], ["Ga", 0.6667, 0.6667, 0.168], ["Ga", 0.8333, 1.0, 0.168], ["Ga", 0.6667, 0.1667, 0.168], ["Ga", 0.8333, 0.5, 0.168], ["Ga", 0.0, 0.8333, 0.168], ["Ga", 1.0, 0.3333, 0.168], ["N", 0.0, 0.5, 0.1818], ["N", 0.1667, 0.8333, 0.1818], ["N", 0.0, 0.0, 0.1818], ["N", 0.1667, 0.3333, 0.1818], ["N", 0.3333, 0.6667, 0.1818], ["N", 0.3333, 0.1667, 0.1818], ["N", 0.5, 0.5, 0.1818], ["N", 0.6667, 0.8333, 0.1818], ["N", 0.5, 0.0, 0.1818], ["N", 0.6667, 0.3333, 0.1818], ["N", 0.8333, 0.6667, 0.1818], ["N", 0.8333, 0.1667, 0.1818], ["Ga", 0.0, 0.5, 0.224], ["Ga", 0.1667, 0.8333, 0.224], ["Ga", 0.0, 0.0, 0.224], ["Ga", 0.1667, 0.3333, 0.224], ["Ga", 0.3333, 0.6667, 0.224], ["Ga", 0.3333, 0.1667, 0.224], ["Ga", 0.5, 0.5, 0.224], ["Ga", 0.6667, 0.8333, 0.224], ["Ga", 0.5, 0.0, 0.224], ["Ga", 0.6667, 0.3333, 0.224], ["Ga", 0.8333, 0.6667, 0.224], ["Ga", 0.8333, 0.1667, 0.224], ["N", 0.1667, 0.6667, 0.2378], ["N", 0.3333, 1.0, 0.2378], ["N", 0.1667, 0.1667, 0.2378], ["N", 0.3333, 0.5, 0.2378], ["N", 0.5, 0.8333, 0.2378], ["N", 0.5, 0.3333, 0.2378], ["N", 0.6667, 0.6667, 0.2378], ["N", 0.8333, 1.0, 0.2378], ["N", 0.6667, 0.1667, 0.2378], ["N", 0.8333, 0.5, 0.2378], ["N", 0.0, 0.8333, 0.2378], ["N", 1.0, 0.3333, 0.2378], ["H", 0.3333, 1.0, 0.2598], ["H", 0.1667, 0.1667, 0.2598], ["H", 0.3333, 0.5, 0.2598], ["H", 0.5, 0.8333, 0.2598], ["H", 0.6667, 0.6667, 0.2598], ["H", 0.6667, 0.1667, 0.2598], ["H", 0.8333, 0.5, 0.2598], ["H", 0.0, 0.8333, 0.2598], ["H", 1.0, 0.3333, 0.2598], ["Al", 0.7021, 0.1765, 0.8243], ["O", 0.8254, 0.5606, 0.7916], ["O", 0.6507, 0.5955, 0.7439], ["Al", 0.1549, 0.669, 0.8782], ["O", 0.0608, 0.4307, 0.7737], ["O", 0.135, 0.1229, 0.7065], ["O", 0.6539, 0.0654, 0.8566], ["O", 0.5, 0.9987, 0.6441], ["O", 0.8574, 0.7374, 0.8897], ["Y", 0.3616, 0.5588, 0.6704], ["O", 0.4693, 0.6012, 0.8674], ["O", 0.9875, 0.3468, 0.7006], ["Y", 0.1215, 0.0691, 0.7521], ["Al", 0.6861, 0.9328, 0.8437], ["Y", 0.2778, 0.0551, 0.8207], ["Al", 0.2498, 0.8361, 0.7753], ["O", 0.0081, 0.3182, 0.9182], ["O", 0.3859, 0.0525, 0.6994], ["O", 0.279, 0.4943, 0.8156], ["Al", 0.8414, 0.579, 0.8789], ["Al", 0.4905, 0.1014, 0.7693], ["Y", 0.4373, 0.4072, 0.7364], ["Y", 0.2028, 0.0127, 0.6732], ["O", 0.8188, 0.468, 0.9088], ["O", 0.6891, 0.2986, 0.855], ["O", 0.5038, 0.0114, 0.9563], ["Y", 0.0237, 0.1996, 0.6775], ["O", 0.6841, 0.2166, 0.7009], ["O", 0.1777, 0.8338, 0.6434], ["O", 0.6794, 0.3254, 0.96], ["O", 0.1046, 0.7434, 0.7981], ["O", 0.3024, 0.4542, 0.9165], ["O", 0.0146, 0.5298, 0.6433], ["Al", 0.5858, 0.1763, 0.9374], ["O", 0.981, 0.5621, 0.8629], ["O", 0.1825, 0.354, 0.6487], ["O", 0.9755, 0.8071, 0.75], ["Y", 0.385, 0.3204, 0.9289], ["O", 0.5798, 0.2009, 0.8015], ["Al", 0.5244, 0.2082, 0.7088], ["O", 0.2963, 0.0191, 0.7679], ["O", 0.5066, 0.484, 0.9626], ["O", 0.9994, 0.9912, 0.6481], ["O", 0.6719, 0.7984, 0.96], ["O", 0.9016, 0.0532, 0.9124], ["O", 0.5526, 0.0199, 0.7445], ["O", 0.2469, 0.7264, 0.7487], ["Al", 0.9512, 0.7595, 0.7873], ["O", 0.783, 0.0331, 0.7111], ["Y", 0.6105, 0.403, 0.8229], ["Al", 0.9248, 0.2576, 0.7815], ["O", 0.1285, 0.8309, 0.7011], ["Al", 0.9806, 0.171, 0.9419], ["O", 0.3156, 0.6744, 0.6397], ["Y", 0.949, 0.9555, 0.8783], ["O", 0.8868, 0.2999, 0.8174], ["O", 0.8724, 0.0004, 0.8379], ["O", 0.3195, 0.4835, 0.7154], ["Y", 0.2941, 0.7897, 0.9352], ["O", 0.5825, 0.7809, 0.7658], ["O", 0.8903, 0.5545, 0.7141], ["O", 0.2115, 0.6407, 0.6893], ["Y", 0.6823, 0.9505, 0.9246], ["Y", 0.141, 0.5057, 0.7291], ["O", 0.3569, 0.1932, 0.6446], ["O", 0.3726, 0.2793, 0.8241], ["Al", 0.3378, 0.3857, 0.8011], ["O", 0.3203, 0.1636, 0.9628], ["O", 0.1675, 0.5916, 0.9096], ["Y", 0.7688, 0.4466, 0.7517], ["Al", 0.5074, 0.3483, 0.6565], ["Y", 0.0755, 0.5351, 0.8143], ["Al", 0.2497, 0.9993, 0.8836], ["Al", 0.1699, 0.6785, 0.655], ["O", 0.9566, 0.1153, 0.7766], ["O", 0.798, 0.6206, 0.9597], ["O", 0.8037, 0.2579, 0.7564], ["O", 0.4666, 0.7819, 0.9141], ["O", 0.538, 0.2613, 0.7463], ["O", 0.1375, 0.3143, 0.9605], ["Y", 0.6534, 0.9969, 0.6673], ["Al", 0.8303, 0.4852, 0.9464], ["O", 0.4956, 0.4947, 0.6449], ["O", 0.6803, 0.1505, 0.9089], ["O", 0.8016, 0.7913, 0.7947], ["O", 0.9819, 0.4989, 0.9605], ["O", 0.17, 0.8688, 0.9604], ["Y", 0.8771, 0.3238, 0.8866], ["Al", 0.1599, 0.4629, 0.9356], ["O", 0.708, 0.8495, 0.6456], ["O", 0.5202, 0.5081, 0.7938], ["O", 0.5149, 0.7928, 0.6947], ["O", 0.8442, 0.1831, 0.6478], ["Al", 0.5685, 0.1541, 0.8777], ["O", 0.0227, 0.032, 0.9607], ["Al", 0.7232, 0.1321, 0.7295], ["O", 0.1355, 0.9851, 0.8562], ["Al", 0.8471, 0.8227, 0.6584], ["O", 0.7004, 0.8491, 0.8764], ["O", 0.8479, 0.7979, 0.6963], ["O", 0.699, 0.0287, 0.8047], ["Al", 0.6424, 0.6673, 0.7783], ["O", 0.8211, 0.1245, 0.9606], ["O", 0.6631, 0.3521, 0.6453], ["Al", 0.4305, 0.6152, 0.9038], ["Y", 0.8531, 0.4031, 0.6746], ["Y", 0.346, 0.8459, 0.7106], ["O", 0.5079, 0.3479, 0.6948], ["O", 0.2728, 0.6136, 0.9611], ["Al", 0.1659, 0.0184, 0.9481], ["O", 0.1961, 0.0711, 0.9118], ["O", 0.2119, 0.8329, 0.8945], ["O", 0.5909, 0.6083, 0.9131], ["O", 0.498, 0.2162, 0.9102], ["Al", 0.9086, 0.9791, 0.8025], ["Al", 0.5501, 0.88, 0.7913], ["Al", 0.6511, 0.637, 0.9487], ["O", 0.4011, 0.068, 0.8622], ["Al", 0.6637, 0.6727, 0.8777], ["O", 0.5373, 0.7857, 0.8246], ["Al", 0.9592, 0.7421, 0.7143], ["Al", 0.3874, 0.6359, 0.8388], ["O", 0.8436, 0.6794, 0.6437], ["Y", 0.6784, 0.8067, 0.7214], ["O", 0.6919, 0.5492, 0.8582], ["O", 0.2737, 0.289, 0.7687], ["O", 0.0586, 0.9598, 0.7981], ["O", 0.2484, 0.6633, 0.8486], ["O", 0.4115, 0.9141, 0.7937]]}, "definitions": "The barrier for holes is the channel's valence edge less the insulator's, and that for electrons is the insulator's conduction edge less the channel's. By our own rule, the glass's valence edge passes over one filled level for every 20 anions, which in oxides usually puts it 0.2 to 0.7 eV under the highest, and with nitrogen can put it further. Its conduction edge passes over up to as many empty levels that are spread over fewer than ten atoms.", "run_times": ["r²SCAN and HSE06 on the channel's crystal (4 atoms): 11 s on 16 vCPUs (Intel Xeon).", "melt, quench and vibrations of the glass with PET-MAD, 6 runs (110 atoms): 780 to 2,327 s each on 4 vCPUs (AMD EPYC, Intel Xeon).", "r²SCAN relaxation of the glass in the DFT code, 6 runs (110 atoms): 88 to 298 s each on 16 vCPUs (AMD EPYC, Intel Xeon).", "levels of the glass in the DFT code, once with HSE06 and twice with dielectric-dependent PBE0, 6 runs (110 atoms): 151 to 569 s each on 16 vCPUs (AMD EPYC).", "melt and quench of the insulator on the channel with PET-MAD, 10 runs (297 atoms): 624 to 1,749 s each on 16 vCPUs (AMD EPYC, Intel Xeon).", "r²SCAN relaxation of the stack in the DFT code, 10 runs (387 atoms): 371 to 1,001 s each on 16 vCPUs (AMD EPYC, Intel Xeon)."]}